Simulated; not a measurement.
{"material": "amorphous SiO₂/largely crystalline HfO₂ with an oxide layer of 75% Sm and 25% Rb", "family": "dipole layers between amorphous silica and largely crystalline hafnia", "design": {"dopant": "Rb", "codopant": "Sm", "share": 75}, "added_cations_1e14_per_cm2": {"Rb": 1.81, "Sm": 5.44}, "method": "Learned potentials made this structure. NEP89 quenched the two films, and PET-MAD relaxed them, and then, with every mass set to 25 u, melted the middle of the stack at 5000 K, held it at 3200 K for 4.5 ps, cooled it to 1400 K in 9 ps and then to 100 K, and relaxed it. r²SCAN in our DFT code at 500 eV (PAW, Γ point, dipole correction) then relaxed it for up to 12 steps, towards 0.12 eV/Å. Atoms tagged 0 stayed where the potentials put them, and those tagged 2 moved as one body. The undoped stacks' and crystalline oxides' values were calculated beforehand in our DFT code, with the same PAW files. A threshold shift is the vacuum step of a blank, which is the same stack with a layer of HfO₂, less this stack's. The learned potential is poor for open 4f shells, so it melted Y in place of Sm, and only the DFT relaxation tells the two apart. There Sm is trivalent, with its 4f electrons held in the core, so their levels are left out of the gap.", "check_against_measurements": "This method missed its check: for six elements, differences between mean shifts were 0.32 V off, where 0.25 was allowed and predicting no change gives 0.44. That supports a large change's direction, and not its size. The other quantities are unchecked. No measured shift was compared for Rb. No measured shift was compared for Sm.", "limits": "There is no silicon channel, gate metal or fixed charge, and the layer was put at the interface by hand. The potentials have no explicit long-range electrostatics. PET-MAD's energies favour large dipoles more than r²SCAN's do, so it probably exaggerates differences between layers. The slab's free faces can set its gap. The melt's height is fixed by an assumed volume for each oxide, which the added thickness mostly repeats.", "note": "This is one small glass. Its step scatters from glass to glass by 0.6 to 1.2 V, depending on the layer, so only the mean of many is a prediction. A state's shares are as our DFT code divides it among the atoms, and another division would give other shares.", "caution": "Some of these results are doubtful; see the notes after them.", "zero_of_the_shifts": "The blank only adds HfO₂ to HfO₂, which should shift nothing, yet its vacuum step lies 0.26 ± 0.05 V from that of the stack with no layer, for an unknown cause. So the zero of these shifts is unsure by about that much, and those from the blank were mostly more negative than the measured ones.", "threshold_shift_of_all_cells_V": {"mean": -0.799, "standard_error": 0.088, "cells": 126, "mean_from_the_stack_with_no_layer": -0.53}, "r2SCAN": {"vacuum_step_hafnia_less_silica_eV": -0.145, "slab_gap_eV": 3.878, "highest_filled_state_shares": {"O": 0.95, "Si": 0.0, "Hf": 0.05, "Rb": 0.0, "Sm": 0.0}, "lowest_empty_state_shares": {"O": 0.41, "Si": 0.01, "Hf": 0.29, "Rb": 0.01, "Sm": 0.29}, "threshold_shift_V": -0.853, "largest_force_left_eV_per_angstrom": 0.089, "dopants": {"Rb": {"effective_coordination_number": 7.02, "oxygen_bond_angstrom": 2.868, "share_of_its_oxygens_on_Si": 0.5, "share_of_its_oxygens_on_Hf": 0.62}, "Sm": {"effective_coordination_number": 5.49, "oxygen_bond_angstrom": 2.35, "share_of_its_oxygens_on_Si": 0.38, "share_of_its_oxygens_on_Hf": 0.79}}, "Si_O_Si_bridges": 43, "oxygens_on_one_Si": 11, "O_O_bonds": 0}, "structure_from_the_learned_potentials": {"cell_angstrom": [10.5, 10.5, 30.0], "elements": "O O Si Si Si Si O Si O O O Si O O O O O O O O Si Si Si Si O O O O O O O Si O O O O O O Si O Si O O O Si Si Si Si O O Si Si Si O O O Si O O O O O O Si Si Si O O O O O O Hf O O O Hf O Hf O O Hf Hf O Hf O O O O Hf O Hf Hf O O O O O O O O O O O O O O O O Hf O O Hf Hf O Hf O O O O Hf Hf Hf O Hf Hf Hf Hf O O O O O O Hf O O O O Hf Hf O O Hf O Rb Sm O Rb Sm O O O O Sm O O O O Sm Sm Sm", "tags": "010000111110011101010010010000100010011011011011111011111011000100110000112111222221222122211122112221212111111212222112121212211211222112112121111111111111111111", "positions_angstrom": [[1.488, 1.186, 7.239], [3.242, 0.998, 10.513], [5.208, 3.607, 6.583], [2.001, 6.512, 8.804], [0.108, 1.765, 7.933], [2.524, 10.424, 7.013], [9.012, 2.63, 11.313], [8.0, 10.297, 15.849], [5.279, 5.0, 13.048], [2.164, 3.61, 13.649], [4.344, 2.658, 14.778], [10.142, 4.735, 8.233], [2.964, 9.984, 8.532], [9.013, 7.766, 10.472], [4.746, 9.504, 10.421], [9.08, 7.52, 13.161], [0.076, 7.246, 5.44], [8.667, 5.323, 11.706], [6.92, 10.474, 6.452], [0.323, 5.639, 18.639], [5.449, 0.636, 6.786], [6.545, 5.991, 6.725], [4.714, 5.845, 11.823], [3.738, 6.014, 6.448], [5.057, 3.62, 8.199], [6.804, 3.963, 10.253], [7.717, 6.801, 5.969], [5.443, 2.107, 6.106], [2.614, 6.814, 5.615], [1.752, 9.341, 6.081], [2.358, 7.247, 10.176], [5.653, 4.68, 9.263], [9.348, 0.839, 7.424], [1.266, 7.563, 7.808], [7.102, 9.302, 11.258], [9.539, 5.99, 7.413], [3.376, 6.123, 8.033], [2.119, 9.234, 11.739], [8.356, 4.056, 10.735], [9.103, 8.836, 6.554], [2.3, 0.355, 11.769], [0.253, 1.824, 9.517], [10.342, 3.314, 7.453], [2.924, 1.87, 18.104], [5.729, 8.938, 14.651], [9.23, 7.217, 6.369], [2.865, 2.244, 14.199], [5.625, 8.761, 11.555], [4.536, 5.054, 10.377], [9.156, 4.375, 9.4], [9.997, 1.377, 10.885], [4.172, 0.146, 9.411], [1.938, 7.514, 11.805], [5.832, 7.416, 15.346], [7.339, 9.427, 17.049], [3.147, 6.247, 12.267], [9.399, 6.809, 11.768], [7.96, 9.428, 8.649], [0.805, 1.082, 11.814], [9.25, 10.487, 10.658], [6.523, 4.466, 6.157], [3.907, 4.44, 6.02], [3.986, 0.092, 6.266], [8.33, 9.221, 10.227], [1.427, 7.761, 6.191], [8.323, 10.082, 7.222], [5.182, 8.996, 13.1], [5.544, 7.155, 11.372], [5.176, 6.732, 6.258], [1.083, 5.178, 8.844], [6.45, 5.825, 8.375], [5.37, 0.556, 8.405], [7.543, 1.838, 20.424], [0.45, 5.752, 15.09], [7.503, 4.271, 22.738], [2.985, 1.059, 13.072], [2.194, 5.582, 14.14], [5.714, 3.243, 17.194], [7.504, 8.052, 24.117], [0.508, 6.805, 22.536], [4.003, 4.277, 22.748], [5.754, 5.388, 23.022], [4.001, 8.055, 24.123], [6.654, 5.609, 18.477], [5.754, 0.144, 23.03], [0.503, 4.276, 22.747], [9.253, 1.506, 24.51], [3.672, 5.519, 18.349], [2.252, 1.511, 24.517], [4.003, 2.807, 24.141], [5.753, 1.508, 24.508], [7.782, 2.847, 17.402], [5.192, 4.454, 19.218], [9.778, 2.952, 16.875], [2.253, 9.203, 24.554], [2.253, 3.956, 24.561], [7.445, 0.984, 18.621], [1.637, 8.416, 16.763], [9.25, 3.951, 24.559], [0.506, 9.53, 22.738], [3.996, 1.558, 22.554], [3.461, 3.404, 20.036], [2.252, 6.761, 24.501], [8.222, 3.308, 19.312], [7.502, 1.553, 22.552], [9.219, 0.579, 20.877], [4.708, 0.244, 18.565], [5.738, 2.667, 20.15], [9.272, 5.617, 20.939], [6.462, 9.7, 18.917], [9.522, 7.258, 16.817], [3.991, 6.806, 22.537], [0.044, 8.896, 17.731], [0.505, 8.053, 24.122], [5.755, 9.199, 24.549], [2.253, 0.149, 23.035], [7.503, 9.526, 22.731], [7.853, 8.238, 19.283], [1.713, 7.561, 13.558], [4.002, 9.53, 22.738], [0.36, 6.628, 20.424], [0.503, 2.806, 24.142], [4.075, 1.446, 20.105], [9.254, 6.756, 24.489], [0.544, 1.05, 20.243], [9.253, 5.387, 23.021], [2.253, 5.393, 23.026], [2.085, 4.422, 19.008], [5.893, 0.158, 20.816], [5.756, 3.953, 24.56], [0.78, 2.764, 19.383], [2.361, 0.396, 20.814], [5.751, 6.759, 24.488], [0.505, 1.558, 22.555], [7.503, 2.804, 24.138], [2.005, 5.61, 20.746], [5.616, 5.43, 20.9], [9.252, 9.196, 24.547], [5.323, 8.12, 18.19], [10.125, 5.042, 16.791], [9.255, 0.143, 23.031], [0.365, 0.373, 18.282], [7.502, 6.8, 22.534], [1.117, 2.052, 17.213], [9.591, 9.847, 15.859], [2.178, 3.612, 10.819], [10.386, 7.954, 14.74], [2.149, 1.568, 15.511], [3.51, 8.12, 20.316], [7.413, 6.461, 20.344], [3.612, 5.78, 15.436], [8.065, 4.804, 16.396], [4.62, 9.66, 15.622], [7.201, 9.654, 14.559], [5.426, 4.546, 15.165], [0.522, 6.596, 11.636], [1.519, 4.056, 17.025], [7.607, 1.355, 15.973], [0.531, 8.407, 19.587], [7.287, 7.139, 17.12], [3.828, 7.692, 16.73], [4.435, 1.269, 16.639]]}, "structure_after_r2SCAN": {"cell_angstrom": [10.5, 10.5, 30.0], "elements": "O O Si Si Si Si O Si O O O Si O O O O O O O O Si Si Si Si O O O O O O O Si O O O O O O Si O Si O O O Si Si Si Si O O Si Si Si O O O Si O O O O O O Si Si Si O O O O O O Hf O O O Hf O Hf O O Hf Hf O Hf O O O O Hf O Hf Hf O O O O O O O O O O O O O O O O Hf O O Hf Hf O Hf O O O O Hf Hf Hf O Hf Hf Hf Hf O O O O O O Hf O O O O Hf Hf O O Hf O Rb Sm O Rb Sm O O O O Sm O O O O Sm Sm Sm", "tags": "010000111110011101010010010000100010011011011011111011111011000100110000112111222221222122211122112221212111111212222112121212211211222112112121111111111111111111", "positions_angstrom": [[1.488, 1.186, 7.239], [3.274, 1.028, 10.494], [5.208, 3.607, 6.583], [2.001, 6.512, 8.804], [0.108, 1.765, 7.933], [2.524, 10.424, 7.013], [8.994, 2.647, 11.302], [7.639, 10.573, 15.704], [5.313, 5.066, 12.942], [2.127, 3.746, 13.506], [4.302, 2.843, 14.673], [10.142, 4.735, 8.233], [2.964, 9.984, 8.532], [9.01, 7.781, 10.453], [4.738, 9.461, 10.334], [9.037, 7.607, 13.127], [0.076, 7.246, 5.44], [8.688, 5.351, 11.705], [6.92, 10.474, 6.452], [0.215, 5.864, 18.501], [5.449, 0.636, 6.786], [6.545, 5.991, 6.725], [4.717, 5.911, 11.752], [3.738, 6.014, 6.448], [5.057, 3.62, 8.199], [6.802, 3.984, 10.256], [7.717, 6.801, 5.969], [5.443, 2.107, 6.106], [2.614, 6.814, 5.615], [1.752, 9.341, 6.081], [2.332, 7.293, 10.148], [5.653, 4.68, 9.263], [9.348, 0.839, 7.424], [1.266, 7.563, 7.808], [7.09, 9.355, 11.237], [9.539, 5.99, 7.413], [3.376, 6.123, 8.033], [2.103, 9.318, 11.662], [8.355, 4.087, 10.741], [9.103, 8.836, 6.554], [2.307, 0.427, 11.752], [0.239, 1.831, 9.513], [10.342, 3.314, 7.453], [2.879, 2.048, 17.986], [5.498, 9.071, 14.511], [9.23, 7.217, 6.369], [2.834, 2.408, 14.113], [5.62, 8.768, 11.478], [4.514, 5.09, 10.327], [9.149, 4.388, 9.396], [9.988, 1.401, 10.887], [4.172, 0.146, 9.411], [1.947, 7.599, 11.779], [5.69, 7.572, 15.206], [6.653, 9.881, 16.801], [3.177, 6.352, 12.21], [9.398, 6.853, 11.776], [7.96, 9.428, 8.649], [0.802, 1.142, 11.808], [9.264, 10.497, 10.665], [6.523, 4.466, 6.157], [3.907, 4.44, 6.02], [3.986, 0.092, 6.266], [8.333, 9.238, 10.229], [1.427, 7.761, 6.191], [8.323, 10.082, 7.222], [5.015, 9.02, 12.949], [5.611, 7.167, 11.271], [5.176, 6.732, 6.258], [1.083, 5.178, 8.844], [6.45, 5.825, 8.375], [5.37, 0.556, 8.405], [7.425, 2.131, 20.29], [0.409, 5.906, 14.959], [7.337, 4.572, 22.584], [2.984, 1.175, 13.027], [2.162, 5.701, 14.066], [5.65, 3.49, 17.159], [7.338, 8.352, 23.963], [0.342, 7.106, 22.382], [3.837, 4.577, 22.594], [5.588, 5.688, 22.868], [3.835, 8.355, 23.969], [6.62, 5.86, 18.314], [5.588, 0.444, 22.876], [0.337, 4.576, 22.594], [9.087, 1.806, 24.356], [3.591, 5.827, 18.226], [2.086, 1.811, 24.363], [3.837, 3.107, 23.987], [5.587, 1.808, 24.354], [7.723, 3.079, 17.275], [5.141, 4.714, 19.066], [9.706, 3.138, 16.737], [2.087, 9.504, 24.4], [2.087, 4.256, 24.407], [7.332, 1.274, 18.452], [1.385, 8.635, 16.782], [9.084, 4.252, 24.405], [0.34, 9.83, 22.584], [3.83, 1.858, 22.4], [3.376, 3.684, 19.859], [2.086, 7.061, 24.347], [8.169, 3.554, 19.184], [7.336, 1.854, 22.398], [9.056, 0.846, 20.727], [4.534, 0.353, 18.513], [5.612, 2.907, 19.988], [9.01, 6.005, 20.766], [6.343, 10.016, 18.814], [9.485, 7.358, 16.661], [3.825, 7.106, 22.383], [-0.291, 9.136, 17.802], [0.339, 8.354, 23.968], [5.589, 9.5, 24.395], [2.087, 0.45, 22.881], [7.337, 9.826, 22.577], [8.156, 8.718, 18.729], [1.768, 7.691, 13.504], [3.835, 9.831, 22.584], [0.194, 6.839, 20.282], [0.337, 3.107, 23.988], [3.914, 1.726, 19.953], [9.088, 7.056, 24.335], [0.395, 1.331, 20.125], [9.087, 5.687, 22.867], [2.087, 5.694, 22.872], [1.998, 4.71, 18.881], [5.81, 0.418, 20.683], [5.59, 4.253, 24.406], [0.73, 3.015, 19.242], [2.207, 0.691, 20.678], [5.585, 7.059, 24.334], [0.339, 1.858, 22.401], [7.337, 3.105, 23.984], [1.862, 5.852, 20.624], [5.521, 5.712, 20.736], [9.086, 9.497, 24.393], [5.394, 8.249, 18.41], [10.043, 5.242, 16.643], [9.089, 0.444, 22.877], [0.226, 0.609, 18.19], [7.335, 7.1, 22.38], [1.068, 2.267, 17.12], [9.153, 9.976, 15.925], [2.226, 3.614, 10.77], [10.409, 8.224, 14.731], [2.049, 1.766, 15.398], [3.272, 8.475, 20.198], [7.163, 7.066, 20.14], [3.529, 5.955, 15.376], [7.955, 4.983, 16.194], [4.328, 9.74, 15.426], [6.928, 9.89, 14.377], [5.517, 4.786, 15.128], [0.526, 6.66, 11.653], [1.45, 4.271, 16.915], [7.38, 1.663, 15.754], [0.402, 8.658, 19.583], [7.251, 7.429, 16.89], [3.636, 7.837, 16.781], [4.499, 1.385, 16.499]]}, "notes_on_the_results": {"known_limit": "Where our DFT code holds a lanthanide's 4f shell in the core, it uses pslibrary's PAW files with an added f projector. That projector was set by agreement with VASP, so a repeat in VASP isn't wholly independent. "}, "run_times": ["melt and quench of 2 cells with the learned potential PET-MAD, 64 runs (162 atoms): 2,104 to 6,999 s each on 4 vCPUs (AMD EPYC, Intel Xeon).", "r²SCAN relaxation in our DFT code, 127 runs (162 atoms): 196 to 1,359 s each on 16 vCPUs (AMD EPYC, Intel Xeon).", "HSE06 single point in our DFT code, 4 runs (162 atoms): 490 to 1,117 s each on 16 vCPUs (AMD EPYC, Intel Xeon)."]}